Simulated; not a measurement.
{"title": "SnH₄(g) → SnH₃* + H*, at neighbouring atoms of two dimers in one row (bare Si and bare Ge) on Si(001)-2×1", "sort": "dissociative adsorption", "process": "epitaxy on Si from the vapour, or its doping, pretreatment or contamination", "equation": "SnH₄(g) → SnH₃* + H*", "surface": "Si(001)-2×1: rows of dimers, eight to a cell. It is clean. The site is neighbouring atoms of two dimers in one row (Si and Ge), which are bare. In the equation, * marks a group on the surface.", "molecules": ["stannane"], "series": [{"series": "dissociative adsorption, as the reaction changes (crystal: Si; face: (001)-2×1; cover of the other sites: none; at neighbouring atoms of two dimers in one row (bare Si and bare Ge))", "what_changes": "the reaction", "here": "SnH₄(g) → SnH₃* + H*"}, {"series": "dissociative adsorption, as the site's atoms change (reaction: SnH₄(g) → SnH₃* + H*; crystal: Si; face: (001)-2×1; cover of the other sites: none; site: neighbouring atoms of two dimers in one row)", "what_changes": "the site's atoms", "here": "at neighbouring atoms of two dimers in one row (bare Si and bare Ge)"}, {"series": "dissociative adsorption, as the site changes (reaction: SnH₄(g) → SnH₃* + H*; crystal: Si; face: (001)-2×1; cover of the other sites: none; site's atoms: Si and Ge)", "what_changes": "the site", "here": "at neighbouring atoms of two dimers in one row (bare Si and bare Ge)"}], "method": {"slab": "The slab has 7 atomic layers, and was built at the bulk's r²SCAN+rVV10 lattice constants. Its lowest two layers are held, as is the underside's ending of H. The top's reconstruction and cover were chosen, and weren't tested against others. For this record DFT relaxed all but the 64 held atoms of the slab's 144 (GeSi₁₁₁H₃₂), in a periodic cell of 15.37 by 15.37 Å at 90° (2.36 nm²) that is 25 Å high.", "dft": "Plane-wave PAW DFT in our DFT code, with a cutoff of 510 eV (around which the plane waves fade out), the single k-point (0.25, 0.25), Gaussian smearing of 0.02 eV and a dipole correction. Each gas is one molecule in a box, at the same cutoff. Structures were converged on r²SCAN+rVV10's own forces, to 0.03 eV/Å unless a doubt says otherwise, by our optimiser, in which a learned potential only chooses the next point. Each energy is then a single point with a search for lower electronic states, magnetic ones included. The values in HSE06-D3(BJ), rev-vdW-DF2 and RPBE are such single points on r²SCAN+rVV10's structures, and not those methods' own minima or saddles. RPBE has no dispersion term, so can put a state that dispersion binds, as it does a large adsorbed molecule, far too high.", "search": "Paths were searched with the potential PET-MAD (PET-MAD-S 1.6, learned from r²SCAN without spin), with D3(BJ) added. From 2 choices of reacting atoms it relaxed 291 poses with the bonds half made, tried to climb from 23 of them to saddles, and drove the bonds from 30 other starts, and found 15 paths, repeats included. The choices were of these sorts: SnH₃ goes to the Si atom and H to the Ge atom; SnH₃ goes to the Ge atom and H to the Si atom. One of the lowest paths was then tried in DFT. A path, or another reaction altogether, may exist.", "zero_point_terms": "They are harmonic, from the vibrations of 12 atoms at and around the reacting bonds, with all the others held. Each is for r²SCAN+rVV10's own states, and needn't suit a method whose value is between others. ", "warnings": "The optimiser's points go through the program's interface for dynamics, which can warn of a trajectory's energy whenever the search jumps to an unrelated structure. A real change of electronic state at a given structure shows against its single point, and is then listed as a doubt."}, "known_errors": ["This sort of step missed our check against measurements. Against 3 measured activation energies of hydrides' and HCl's sticking on Si(001) and Ge(001), with zero-point terms added and the lowest of our mechanisms for each, r²SCAN+rVV10 was off by 0.33 eV on average (98% of their mean size), and too low in each. On the same structures the error was 0.26 eV (77%) in HSE06-D3(BJ), 0.21 eV (62%) in rev-vdW-DF2, 0.19 eV (57%) in RPBE. An apparent activation energy of sticking is only a rough measure of the saddle's energy from the gas.", "In 94 random steps of this kind, a second search with two to four times the tries found a path more than 0.1 eV lower, or one with no barrier, in 6, where barriers averaged 1.0 eV. Six slower ones hadn't ended, and neither search can find a mechanism that wasn't among its routes.", "On our structures, mostly of non-metals, VASP's single points repeated 133 of r²SCAN+rVV10's barriers to 0.008 eV on average (1% of their mean size), and 159 reaction energies to 0.012 eV (1%). A finer k-mesh moved such values by under 0.01 eV on average (under 1%), and by 0.17 eV at most.", "Energies are electronic ones, extrapolated to no smearing, with no zero-point, thermal or entropy terms and no spin–orbit coupling. They hold for this slab and coverage, and the slab's size wasn't varied for this case."], "doubts": ["Some of these results are doubtful; see the notes after them."], "reacting_bonds": {"where_the_product's_search_began": "SnH₃ goes to the Ge atom and H to the Si atom", "bonds_to_form": ["Sn145–Ge15", "H146–Si11"], "bonds_to_break": ["Sn145–H146"]}, "outcome": "No path for this step was found, so the barrier is unknown. One search ended thus: “A fragment took another site first.” The product is the lowest that a separate search with the potential found, relaxed by DFT.", "values": [{"quantity": "barrier", "definition": "No path was found.", "eV": null}, {"quantity": "adsorption energy", "definition": "The energy of the adsorbed complex less that of the reactants apart. It's negative where the gas binds, before it reacts. Only places near the reacting sites were searched.", "eV": {"r²SCAN+rVV10": -0.67, "HSE06-D3(BJ)": -0.78, "rev-vdW-DF2": -0.58, "RPBE": -0.1}, "agreement": "The slab's 3 methods with dispersion agree on the sign, and span 0.20 eV, or 30% of r²SCAN+rVV10's value. RPBE, without dispersion, has the same sign as r²SCAN+rVV10.", "zero_point_term_to_add_eV": {"r²SCAN+rVV10": 0.03}}, {"quantity": "reaction energy", "definition": "The energy of the surface after the step less that of the reactants apart. It's negative where the step releases energy. The surface after is the lowest of 2 relaxed forms.", "eV": {"r²SCAN+rVV10": -2.11, "HSE06-D3(BJ)": -2.13, "rev-vdW-DF2": -1.93, "RPBE": -1.3}, "agreement": "The slab's 3 methods with dispersion agree on the sign, and span 0.20 eV, or 9% of r²SCAN+rVV10's value. RPBE, without dispersion, has the same sign as r²SCAN+rVV10.", "zero_point_term_to_add_eV": {"r²SCAN+rVV10": 0.04}}], "notes": ["HSE06-D3(BJ)'s values are less sure, since the program warned of the surface before the step, the adsorbed complex and the surface after the step (dispersion reference change)."], "states": {"about": "All of these are r²SCAN+rVV10's, unless a key names another method. An atom's number is its place in the cell, and a bonded neighbour is any atom within about 1.3 times the sum of the covalent radii, which at a saddle can be a mere contact. Energies count from the surface before the step, with any arriving gas far away. Stiff vibrations are the harmonic ones above 1300 cm⁻¹, of the atoms around the reacting bonds alone. Bader's charges are left out where their basins were doubtful, and on a slab with covalent bonds between like atoms, where their signs can mislead. Löwdin's are on another scale, and are too positive by the electrons that their orbitals miss, as their mean shows. A slab's gap and edges are those of the whole thin slab at its k-points, surface states and underside included, so they aren't the material's own. Those points omit Γ, so they can overstate even the slab's gap, and serve only to compare states. Where a molecule has no bound empty level, its LUMO is a state of its box. The dipole is the whole cell's, and is positive where its positive end is on top.", "in_order": [{"state": "the surface before the step", "is": "a minimum", "bonded_neighbours_Å": {"Si11": "Si27 2.32, Si23 2.33, Si12 2.34", "Ge15": "Si16 2.45, Si27 2.47, Si31 2.47"}, "loewdin_charges_e": {"Si11": 0.24, "Ge15": -0.16, "mean of all atoms": 0.04}, "gap_eV": {"r²SCAN+rVV10": 0.59, "HSE06-D3(BJ)": 0.97}, "band_edges_from_the_vacuum_eV": {"r²SCAN+rVV10": {"highest_filled": -5.33, "lowest_empty": -4.74}, "HSE06-D3(BJ)": {"highest_filled": -5.49, "lowest_empty": -4.53}}, "dipole_e_Å": -0.3}, {"state": "the arriving gas", "is": "a molecule of SnH₄", "lengths_Å": {"Sn145–H146": 1.7}, "stiff_vibrations_per_cm": [1944, 1950, 1950, 1950], "bonded_neighbours_Å": {"Sn145": "H146 1.70, H148 1.70, H149 1.71, H147 1.71", "H146": "Sn145 1.70"}, "loewdin_charges_e": {"Sn145": 0.6, "H146": -0.1, "mean of all atoms": 0.04}, "homo_lumo_gap_eV": {"r²SCAN+rVV10": 7.91, "HSE06-D3(BJ)": 8.1}}, {"state": "the adsorbed complex", "is": "a minimum off the path, the lowest that was found with the gas whole, which may lie at another site", "energy_eV": -0.67, "lengths_Å": {"Sn145–H146": 1.82, "H146–Si11": 1.71, "Sn145–Si11": 3.38}, "stiff_vibrations_per_cm": [1691, 1951, 1978, 1989], "bonded_neighbours_Å": {"Si11": "H146 1.71, Si27 2.35, Si23 2.35, Si12 2.41", "Sn145": "H148 1.69, H149 1.70, H147 1.70, H146 1.82", "H146": "Si11 1.71, Sn145 1.82"}, "loewdin_charges_e": {"Si11": 0.22, "Sn145": 0.77, "H146": -0.12, "mean of all atoms": 0.04}, "gap_eV": {"r²SCAN+rVV10": 0.61, "HSE06-D3(BJ)": 0.98}, "dipole_e_Å": 0.19}, {"state": "the surface after the step", "is": "a minimum", "energy_eV": -2.11, "lengths_Å": {"Sn145–Ge15": 2.68, "H146–Si11": 1.49, "Sn145–H146": 4.26}, "stiff_vibrations_per_cm": [1404, 1874, 1901, 2167], "bonded_neighbours_Å": {"Si11": "H146 1.49, Si23 2.34, Si27 2.35, Si12 2.38", "Ge15": "Si27 2.39, Si31 2.40, Si16 2.63, Sn145 2.68", "Sn145": "H148 1.72, H147 1.72, H149 2.00, Ge15 2.68", "H146": "Si11 1.49"}, "loewdin_charges_e": {"Si11": 0.17, "Ge15": -0.1, "Sn145": 0.62, "H146": -0.04, "mean of all atoms": 0.04}, "gap_eV": {"r²SCAN+rVV10": 0.55, "HSE06-D3(BJ)": 0.89}, "band_edges_from_the_vacuum_eV": {"r²SCAN+rVV10": {"highest_filled": -5.07, "lowest_empty": -4.52}, "HSE06-D3(BJ)": {"highest_filled": -5.22, "lowest_empty": -4.34}}, "dipole_e_Å": -0.03, "other_bonds_since_the_reactants": "Si14–H149 formed"}]}, "structures": {"about": "Positions in Å of the reacting groups and the atoms that hold them, with the vacuum along +z. The slab is periodic in its plane, so two bonded atoms may be printed a cell apart. The minima and saddles are r²SCAN+rVV10's.", "the surface before the step": "Si11 8.67 7.69 14.52; Si12 10.89 7.69 15.25; Si14 2.85 11.53 14.53; Ge15 8.27 11.53 15.41; Si16 10.57 11.53 14.56; Si23 7.79 5.65 13.81; Si27 7.78 9.71 13.81; Si31 7.78 13.35 13.81", "the surface after the step": "Si11 8.38 7.69 14.93; Si12 10.73 7.71 14.53; Si14 3.20 11.54 14.80; Ge15 8.21 11.56 14.96; Si16 10.80 11.55 15.41; Si23 7.74 5.78 13.73; Si27 7.73 9.59 13.70; Si31 7.77 13.56 13.73; Sn145 6.21 11.52 16.75; H146 8.02 7.68 16.38; H147 5.91 10.08 17.63; H148 5.89 12.87 17.76; H149 4.35 11.54 16.01"}, "notes_on_the_results": {"doubts": ["One of the potential's lowest adsorbed complexes reacted as DFT relaxed it, by this step or another, so there may be a way with no barrier, or a deeper well before the saddle."]}, "run_times": ["relaxations with the learned potential PET-MAD and D3(BJ) (144 atoms): 31 s on 8 vCPUs (Intel Xeon).", "r²SCAN+rVV10 relaxation in our DFT code, with the learned potential PET-MAD choosing the steps, 13 runs (144 to 152 atoms): 48 to 644 s each on 16 vCPUs (AMD EPYC, Intel Xeon).", "r²SCAN+rVV10 single point in our DFT code, with a search for lower electronic states, 12 runs (144 to 149 atoms): 133 to 2,729 s each on 16 vCPUs (AMD EPYC, Intel Xeon).", "search for the step's paths with the learned potential PET-MAD and D3(BJ), 2 runs (149 atoms): 5,947 to 7,943 s each on 16 vCPUs (AMD EPYC).", "r²SCAN+rVV10 relaxation of a molecule in our DFT code, with the learned potential PET-MAD choosing the steps (5 atoms): 16 s on 8 vCPUs (AMD EPYC).", "r²SCAN+rVV10 single point of a molecule in our DFT code, with a search for lower electronic states (5 atoms): 17 s on 8 vCPUs (AMD EPYC).", "r²SCAN+rVV10 search for saddles and their ends in our DFT code, with the learned potential PET-MAD choosing the steps, 2 runs (149 atoms): 1,376 to 1,434 s each on 16 vCPUs (AMD EPYC).", "search for the lowest product with the learned potential PET-MAD and D3(BJ) (149 atoms): 660 s on 16 vCPUs (AMD EPYC).", "rev-vdW-DF2 single point of a molecule in our DFT code, with a search for lower electronic states (5 atoms): 12 s on 8 vCPUs (AMD EPYC).", "RPBE single point of a molecule in our DFT code, with a search for lower electronic states (5 atoms): 8 s on 8 vCPUs (AMD EPYC).", "HSE06-D3(BJ) single point of a molecule in our DFT code, with a search for lower electronic states (5 atoms): 15 s on 8 vCPUs (AMD EPYC).", "rev-vdW-DF2 single point in our DFT code, with a search for lower electronic states, 4 runs (144 to 149 atoms): 59 to 118 s each on 16 vCPUs (AMD EPYC).", "RPBE single point in our DFT code, with a search for lower electronic states, 4 runs (144 to 149 atoms): 63 to 98 s each on 16 vCPUs (AMD EPYC, Intel Xeon).", "HSE06-D3(BJ) single point in our DFT code, with a search for lower electronic states, 4 runs (144 to 149 atoms): 21 to 27 s each on one H200.", "r²SCAN+rVV10 force constants by finite differences in our DFT code, 4 runs (144 to 149 atoms): 428 to 1,506 s each on 16 vCPUs (AMD EPYC).", "r²SCAN+rVV10 force constants by finite differences in our DFT code (5 atoms): 55 s on 8 vCPUs (AMD EPYC)."]}